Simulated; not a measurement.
{"formula": "La2Y2Mg", "space_group": "C2/m", "property": "magnetic ground state among collinear orders", "method": {"name": "r²SCAN", "program": "dft", "known_error": "On metals with no moment on V to Ni or in an f shell in our tests, it told rightly whether a magnet has a net moment or is an antiferromagnet in 4 of 7, gave moments to 7 of 18 that have no magnetic order, and made weak magnets' moments several times too large. Its competing phases and elements may have used any of our builds. Put on one zero, their energies agreed within 0.13 meV per atom in nine of ten, but about one magnetic run in fifty ended in another state."}, "values": {"magnetic_order": "none", "kind_of_order_is_decided_in_this_method": true, "net_moment_μB_per_formula_unit": 0.0}, "structure": {"cell": {"a": 16.593, "b": 5.786, "c": 3.556, "beta": 102.07}, "sites": [["La", "4i", 0.3929, 0, 0.1716], ["Y", "4i", 0.193, 0, 0.4863], ["Mg", "2a", 0, 0, 0]], "relaxed_in": "r²SCAN", "starting_structure": "a calculated one from the Alexandria database"}, "ground_state": {"method": "r²SCAN", "program": "dft", "energy_above_hull_meV_per_atom": 90}, "notes_on_the_results": {"notes": ["No lower state came from starting with parallel or opposed spins."]}}